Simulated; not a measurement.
{"capacitor": "A film of tetragonal (P4mm) PbTiO₃ (001), 17 cation planes thick, ending in TiO₂, at −1% strain, between Pt(001) electrodes", "model": "It's a periodic stack at 0 K, which starts as one domain with abrupt, coherent interfaces, though the search may move their outermost anions. One slab of the electrode joins the film's top to the next image's bottom, which shorts the capacitor. The cell's area is 14.7 Å², each plane has 1 of the film's cations, and the electrodes are strained onto it. The strain is biaxial, and counted from the stress-free polar bulk. Below, the bulk is a crystal that is held at the film's lattice in the plane, and relaxed across it. All but three planes at each face of the film move sideways as one, so in its middle the octahedra can't tilt, nor the film polarise in its plane. Each electrode is centred on the fourfold axis of a simple perovskite's cell, and the stack is held to whatever symmetry it has.", "method": "Plane-wave PAW DFT in VASP 6.6.1 at 520 eV, with 6 irreducible k-points, Gaussian smearing of 0.15 eV and no spin. For each face the learned potential PET-MAD proposed structures, from the registries that keep a simple perovskite's fourfold axis, at one orientation of the electrode. The whole stack's atoms and its third cell vector were then relaxed in r²SCAN+rVV10, with PET-MAD proposing the steps. Every other method is a single point on that structure. A barrier is the distance from the Fermi level to the film's band edge, extrapolated to its outermost cations along the straight line of the electrostatic potential at its middle's atoms, whose slope is the field. In a polar (001) fluorite that line is fitted with a tail from each face, which falls to 31% a plane, so its field is the one that the middle would have without the faces' distortions. r²SCAN+rVV10's edges are those of a crystal that repeats the film's middle, on a Γ-centred mesh and without spin–orbit coupling. Each other method's edges are those, moved by its difference from r²SCAN+rVV10 in the bulk. r²SCAN+rVV10, PBEsol, LDA and RPBE, whose gaps are too small, are each self-consistent in the whole stack, as is TASK, whose gap is wider. The values with HSE06's edges keep r²SCAN+rVV10's potential and Fermi level in the stack. HSE06's shift of the bulk's edges is calculated with the PAW file Pb_d, and everything else with Pb_d_GW. The polarisation is the Berry phase of the crystal that repeats the middle, and the displacement field adds the electrons' response to the film's field, by PBEsol's optical permittivity. A layer's offset is null where it lacks a fifth or more of the bulk's anions. A contact is a pair within 1.2 times the sum of its covalent radii, and isn't a bond where anions lie between two metals.", "known_errors": "These ideal interfaces miss our marks against measured ones, which are rough, oxidised and full of defects. Our 52 barriers with HSE06's edges are a mean of 0.6 eV (28%) off, counting three that we couldn't calculate as wholly wrong, and their changes between electrodes 0.47 eV (94%), with 71% of signs right. In GaN the Fermi level always came out too near the valence band, by up to 1.2 eV. In our own tests, HSE06 in the whole stack differed from its edges alone by a mean of 0.15 eV, and by up to 0.7 (25%). An electrode twice as thick moved two stacks' barriers by up to 0.07 eV (3%), and Quantum ESPRESSO matched VASP's PBEsol barriers to a mean of 0.01 eV (under 1%). The barriers' changes on switching also miss our mark. Eight are a mean of 0.7 eV (130%) from measured ones, which is worse than guessing no change. SrRuO₃'s screening length on BaTiO₃ is 2.1 and 3.4 times two measured ones. An electrode twice as thick moved two stacks' changes by 0.05 eV (14 and 10%). Faces of nearly the same energy can have very different barriers, and the search can miss a lower one. Between HfO₂, Hf₀.₅Zr₀.₅O₂ and ZrO₂ on one electrode, beyond the usual shift between those films, 30% of the barriers differed by over 0.25 eV (14% of their mean), and the worst by 2.5 eV, which can reverse the change on switching. So such a difference may come from the face that was found, and not from the film or electrode.", "numerical_checks": "The relaxation took 9 DFT points, and left a largest force of 0.031 eV/Å. A single point with spin ended with no moment over 0.05 µB. A finer k-mesh moves PBEsol's barriers by up to 0.019 eV (1.1% of its gap), and the voltage across the film from -0.047 to -0.075 V (by 59%).", "the_film's_bulk": {"lattice": "held at the film's in the plane", "atoms_in_its_cell": 5, "that_cell's_r²SCAN+rVV10_edges_A": [3.84, 3.84, 4.298], "angles_deg": [90.0, 90.0, 90.0], "gaps_eV": {"r²SCAN+rVV10": 2.06, "PBEsol": 1.71, "LDA": 1.65, "RPBE": 1.8, "TASK": 2.57, "HSE06": 2.97}, "the_polar_phase's_r²SCAN+rVV10_polarisation_across_the_film_uC_per_cm2": 101.3, "its_PBEsol_optical_permittivity": 6.59}, "the_electrodes": {"crystal": "fcc Pt", "face": "Pt(001)", "r²SCAN+rVV10_bulk_a_b_c_A": [3.935, 3.935, 3.935], "principal_strains_to_fit_the_film_percent": [-2.4, -2.4], "atomic_planes": 5, "atoms_in_its_first_plane": {"Pt": 2}}, "on_switching": {"about": "The downward state is the upward one inverted. Each electrode keeps one registry in both polarities, but its bonding can change. The effective screening length is ε₀ times the barrier's change over the displacement field's, and is negative where that bonding outweighs the imperfect screening.", "either_electrode": {"electron_barrier_with_the_polarisation_pointing_away_less_towards_it_eV": {"r²SCAN+rVV10": 0.05, "PBEsol": 0.05, "LDA": 0.05, "RPBE": 0.05, "TASK": 0.1, "the_methods_agree_in_sign": "too close to tell", "PBEsol_on_a_finer_k-mesh": 0.08}, "r²SCAN+rVV10_effective_screening_length_A": 0.002}}, "polarised_upwards": {"outcome": "It stays polar, with 100% of the bulk's polarisation across its middle.", "between_the_outermost_cation_planes_A": 34.44, "barriers_at_the_bottom_and_top_eV": {"HSE06's edges on r²SCAN+rVV10's line-up": {"for_electrons": [1.57, 1.52], "for_holes": [1.4, 1.44]}, "r²SCAN+rVV10": {"for_electrons": [1.03, 0.98], "for_holes": [1.03, 1.08]}, "PBEsol": {"for_electrons": [0.8, 0.76], "for_holes": [0.91, 0.95]}, "LDA": {"for_electrons": [0.75, 0.71], "for_holes": [0.9, 0.95]}, "RPBE": {"for_electrons": [0.85, 0.8], "for_holes": [0.94, 1.0]}, "TASK": {"for_electrons": [1.27, 1.17], "for_holes": [1.3, 1.4]}, "PBEsol_on_a_finer_k-mesh": {"for_electrons": [0.81, 0.74], "for_holes": [0.9, 0.97]}}, "upward_field_in_the_film_MV_per_cm": {"r²SCAN+rVV10": -0.1, "PBEsol": -0.1, "LDA": -0.1, "RPBE": -0.2, "TASK": -0.3}, "r²SCAN+rVV10_in_the_middle": {"upward_polarisation_of_its_structure_at_no_field_uC_per_cm2": 101.4, "upward_displacement_field_uC_per_cm2": 101.3, "strain_across_the_film_percent": 0.0}, "r²SCAN+rVV10_cation_planes_from_the_bottom": {"height_A": [0.0, 2.3, 4.29, 6.61, 8.61, 10.92, 12.91, 15.22, 17.21, 19.51, 21.51, 23.81, 25.81, 28.12, 30.11, 32.39, 34.44], "cations'_offset_above_their_layer's_anions_A": [0.35, 0.54, 0.4, 0.55, 0.4, 0.55, 0.4, 0.55, 0.39, 0.55, 0.39, 0.55, 0.39, 0.55, 0.4, 0.52, 0.49], "that_offset_in_the_bulk_A": [0.39, 0.55, 0.39, 0.55, 0.39, 0.55, 0.39, 0.55, 0.39, 0.55, 0.39, 0.55, 0.39, 0.55, 0.39, 0.55, 0.39], "states_at_the_Fermi_level_per_eV_and_cation": [0.038, 0.0028, 0.00065, 3.5e-05, 1.3e-05, 1.5e-06, 6.6e-07, 1.1e-07, 4.5e-07, 4.1e-07, 1e-05, 9.9e-06, 0.0003, 0.00062, 0.016, 0.035, 0.28], "cations'_mean_Bader_charge_e": [2.24, 1.43, 2.28, 1.43, 2.28, 1.43, 2.28, 1.43, 2.28, 1.43, 2.28, 1.43, 2.28, 1.43, 2.28, 1.44, 2.12]}, "r²SCAN+rVV10_interfaces": {"bottom": {"outermost_cations_to_the_electrode's_first_plane_A": 2.41, "that_plane's_buckling_A": 0.0, "outermost_non-metals'_heights_beyond_those_cations_A": {"O": [0.35, 0.35]}, "contacts_from_the_film_to_the_electrode": [{"pair": "O–Pt", "per_nm2": 13.6, "shortest_and_mean_A": [2.06, 2.06]}, {"pair": "Ti–Pt", "per_nm2": 27.1, "shortest_and_mean_A": [3.08, 3.08]}], "Bader_charge_of_the_electrode's_nearer_half_e_per_nm2": 1.93, "outermost_non-metals'_mean_Bader_charges_e": {"O": -1.08}, "search": "Of 4 structures relaxed on PET-MAD, no other was distinct and low enough to try in DFT."}, "top": {"outermost_cations_to_the_electrode's_first_plane_A": 2.11, "that_plane's_buckling_A": 0.0, "outermost_non-metals'_heights_beyond_those_cations_A": {"O": [-0.49, -0.49]}, "contacts_from_the_film_to_the_electrode": [{"pair": "Ti–Pt", "per_nm2": 27.1, "shortest_and_mean_A": [2.86, 2.86]}], "Bader_charge_of_the_electrode's_nearer_half_e_per_nm2": -2.48, "outermost_non-metals'_mean_Bader_charges_e": {"O": -1.19}, "search": "Of 4 structures relaxed on PET-MAD, no other was distinct and low enough to try in DFT."}}, "r²SCAN+rVV10_structure": {"formula": "Ti9O26Pb8Pt10", "cell_A": [[3.84, 0.0, 0.0], [0.0, 3.84, 0.0], [0.0, 0.0, 47.169]], "atoms_x_y_z_A": "Pt 0.00 0.00 -4.49; Pt 1.92 1.92 -4.48; Pt 1.92 0.00 -2.41; Pt 0.00 1.92 -2.41; O 1.92 0.00 -0.35; O 0.00 1.92 -0.35; Ti 1.92 1.92 0.00; O 1.92 1.92 1.76; Pb 0.00 0.00 2.30; O 1.92 0.00 3.90; O 0.00 1.92 3.90; Ti 1.92 1.92 4.29; O 1.92 1.92 6.05; Pb 0.00 0.00 6.61; O 1.92 0.00 8.21; O 0.00 1.92 8.21; Ti 1.92 1.92 8.61; O 1.92 1.92 10.37; Pb 0.00 0.00 10.92; O 1.92 0.00 12.52; O 0.00 1.92 12.52; Ti 1.92 1.92 12.91; O 1.92 1.92 14.67; Pb 0.00 0.00 15.22; O 1.92 0.00 16.82; O 0.00 1.92 16.82; Ti 1.92 1.92 17.21; O 1.92 1.92 18.97; Pb 0.00 0.00 19.51; O 1.92 0.00 21.11; O 0.00 1.92 21.11; Ti 1.92 1.92 21.51; O 1.92 1.92 23.27; Pb 0.00 0.00 23.81; O 1.92 0.00 25.41; O 0.00 1.92 25.41; Ti 1.92 1.92 25.81; O 1.92 1.92 27.57; Pb 0.00 0.00 28.12; O 1.92 0.00 29.71; O 0.00 1.92 29.71; Ti 1.92 1.92 30.11; O 1.92 1.92 31.87; Pb 0.00 0.00 32.39; O 1.92 0.00 33.95; O 0.00 1.92 33.95; Ti 1.92 1.92 34.44; Pt 1.92 0.00 36.56; Pt 0.00 1.92 36.56; Pt 1.92 1.92 38.60; Pt 0.00 0.00 38.61; Pt 1.92 0.00 40.64; Pt 0.00 1.92 40.64"}}, "run_times": ["r²SCAN+rVV10 relaxation of the film's bulk crystal in VASP, 2 runs (5 atoms): 449 to 538 s each on 32 vCPUs (AMD EPYC).", "r²SCAN+rVV10, PBEsol, LDA, RPBE, TASK band edges of the film's bulk crystal in VASP (5 atoms): 78 s on 32 vCPUs (AMD EPYC).", "r²SCAN+rVV10, HSE06 band edges of the film's bulk crystal in VASP (5 atoms): 762 s on 32 vCPUs (AMD EPYC).", "r²SCAN+rVV10 Berry phases and PBEsol optical permittivity of the film's bulk crystal in VASP (5 atoms): 833 s on 32 vCPUs (AMD EPYC).", "r²SCAN+rVV10 relaxation of an electrode's bulk crystal in VASP (4 atoms): 309 s on 16 vCPUs (AMD EPYC).", "search for an interface's structure with the learned potential PET-MAD, 2 runs (28 atoms): 29 to 40 s each on 8 vCPUs (AMD EPYC, Intel Xeon).", "first relaxation of a capacitor with the learned potential PET-MAD (53 atoms): 16 s on 8 vCPUs (AMD EPYC).", "r²SCAN+rVV10 relaxation of a capacitor in VASP, with steps from PET-MAD (53 atoms): 1,846 s on 32 vCPUs (Intel Xeon).", "r²SCAN+rVV10 single point of a capacitor in VASP, with Bader charges by critic2 (53 atoms): 369 s on 32 vCPUs (AMD EPYC).", "PBEsol, LDA, RPBE single points of a capacitor in VASP (53 atoms): 240 s on 32 vCPUs (AMD EPYC).", "PBEsol single point of a capacitor in VASP (53 atoms): 313 s on 32 vCPUs (Intel Xeon).", "r²SCAN+rVV10 single point of a capacitor with spin in VASP (53 atoms): 1,109 s on 32 vCPUs (AMD EPYC).", "TASK single point of a capacitor in VASP (53 atoms): 431 s on 32 vCPUs (Intel Xeon).", "r²SCAN+rVV10 band edges and Berry phase of a crystal that repeats the film's middle in VASP (5 atoms): 131 s on 32 vCPUs (Intel Xeon)."]}